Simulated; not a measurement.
{"material": "amorphous SiO₂/largely crystalline HfO₂ with an oxide layer of 75% Ga and 25% Sm", "family": "dipole layers between amorphous silica and largely crystalline hafnia", "design": {"dopant": "Ga", "codopant": "Sm", "share": 25}, "added_cations_1e14_per_cm2": {"Ga": 5.44, "Sm": 1.81}, "method": "Learned potentials made this structure. NEP89 quenched the two films, and PET-MAD relaxed them, and then, with every mass set to 25 u, melted the middle of the stack at 5000 K, held it at 3200 K for 4.5 ps, cooled it to 1400 K in 9 ps and then to 100 K, and relaxed it. r²SCAN in our DFT code at 500 eV (PAW, Γ point, dipole correction) then relaxed it for up to 12 steps, towards 0.12 eV/Å. Atoms tagged 0 stayed where the potentials put them, and those tagged 2 moved as one body. The undoped stacks' and crystalline oxides' values were calculated beforehand in our DFT code, with the same PAW files. A threshold shift is the vacuum step of a blank, which is the same stack with a layer of HfO₂, less this stack's. The learned potential is poor for open 4f shells, so it melted Y in place of Sm, and only the DFT relaxation tells the two apart. There Sm is trivalent, with its 4f electrons held in the core, so their levels are left out of the gap.", "check_against_measurements": "This method missed its check: for six elements, differences between mean shifts were 0.32 V off, where 0.25 was allowed and predicting no change gives 0.44. That supports a large change's direction, and not its size. The other quantities are unchecked. No measured shift was compared for Ga. No measured shift was compared for Sm.", "limits": "There is no silicon channel, gate metal or fixed charge, and the layer was put at the interface by hand. The potentials have no explicit long-range electrostatics. PET-MAD's energies favour large dipoles more than r²SCAN's do, so it probably exaggerates differences between layers. The slab's free faces can set its gap. The melt's height is fixed by an assumed volume for each oxide, which the added thickness mostly repeats.", "note": "This is one small glass. Its step scatters from glass to glass by 0.6 to 1.2 V, depending on the layer, so only the mean of many is a prediction. A state's shares are as our DFT code divides it among the atoms, and another division would give other shares.", "caution": "Some of these results are doubtful; see the notes after them.", "zero_of_the_shifts": "The blank only adds HfO₂ to HfO₂, which should shift nothing, yet its vacuum step lies 0.26 ± 0.05 V from that of the stack with no layer, for an unknown cause. So the zero of these shifts is unsure by about that much, and those from the blank were mostly more negative than the measured ones. This layer's mean shift is negative from the blank and positive from the stack with no layer, so the calculation doesn't show which way it moves a threshold.", "threshold_shift_of_all_cells_V": {"mean": -0.118, "standard_error": 0.086, "cells": 127, "mean_from_the_stack_with_no_layer": 0.145}, "r2SCAN": {"vacuum_step_hafnia_less_silica_eV": -1.225, "slab_gap_eV": 4.113, "highest_filled_state_shares": {"O": 0.96, "Si": 0.0, "Hf": 0.04, "Ga": 0.0, "Sm": 0.0}, "lowest_empty_state_shares": {"O": 0.59, "Si": 0.04, "Hf": 0.15, "Ga": 0.21, "Sm": 0.01}, "threshold_shift_V": -0.126, "largest_force_left_eV_per_angstrom": 0.09, "dopants": {"Ga": {"effective_coordination_number": 4.23, "oxygen_bond_angstrom": 1.899, "share_of_its_oxygens_on_Si": 0.45, "share_of_its_oxygens_on_Hf": 0.64}, "Sm": {"effective_coordination_number": 5.73, "oxygen_bond_angstrom": 2.319, "share_of_its_oxygens_on_Si": 0.45, "share_of_its_oxygens_on_Hf": 0.73}}, "Si_O_Si_bridges": 40, "oxygens_on_one_Si": 16, "O_O_bonds": 0}, "structure_from_the_learned_potentials": {"cell_angstrom": [10.5, 10.5, 28.0], "elements": "O O O O Si O O Si O Si O Si O O O O O Si Si O O Si Si Si O Si O O O Si O O O Si Si O O O Si O Si O O Si O Si O O Si O O O O O Si O O O O O O Si O Si Si O O O Si O O Si O O Hf O O O O O Hf O Hf Hf O O O Hf Hf O Hf Hf O O Hf Hf O O O O O O O O O Hf O O Hf Hf O O O O O O O Hf O O O Hf Hf Hf O Hf Hf O O O Hf O O O Hf O O O Hf O Hf O Hf O O O Ga O O Sm Ga Ga O Ga O O O Ga O Sm O Ga O O", "tags": "11101010110011101010101001111111010100000111000000000001100111001111000111221212221211212222211111112212122121221211212111211122221221122111212211111111111111111111", "positions_angstrom": [[4.712, 2.871, 11.348], [8.24, 8.418, 9.573], [10.015, 8.131, 11.676], [5.884, 2.443, 5.372], [3.759, 10.156, 13.355], [0.564, 1.267, 5.287], [10.134, 2.168, 12.004], [8.22, 1.629, 8.172], [8.592, 5.976, 9.338], [3.012, 6.001, 9.99], [4.979, 0.571, 7.137], [3.121, 4.092, 7.554], [9.302, 0.003, 10.866], [0.374, 9.112, 9.46], [8.579, 8.453, 13.94], [8.508, 2.124, 5.132], [1.726, 6.86, 9.527], [9.2, 8.319, 5.749], [1.614, 8.344, 8.848], [8.0, 7.351, 5.143], [3.105, 1.769, 9.68], [5.835, 0.018, 8.39], [9.545, 9.002, 10.379], [1.862, 1.843, 8.649], [3.276, 1.653, 5.503], [4.349, 8.036, 8.825], [8.559, 2.089, 9.669], [3.321, 4.826, 8.958], [8.095, 6.518, 12.023], [9.163, 7.42, 12.88], [10.19, 5.024, 11.223], [2.691, 5.324, 11.425], [7.012, 6.582, 7.42], [8.631, 5.423, 10.894], [3.934, 6.487, 6.042], [3.082, 9.024, 9.098], [9.583, 1.3, 7.369], [5.411, 6.386, 5.347], [4.66, 1.943, 6.322], [0.157, 7.94, 5.1], [6.974, 6.236, 5.819], [5.861, 3.694, 17.132], [3.965, 0.386, 11.897], [9.801, 1.532, 10.586], [1.915, 0.639, 7.557], [9.534, 1.0, 5.765], [1.792, 3.168, 7.686], [2.84, 7.321, 5.182], [8.152, 7.243, 8.38], [7.395, 0.229, 7.984], [2.162, 9.77, 5.296], [4.149, 7.168, 7.483], [7.429, 4.682, 5.5], [3.195, 5.057, 6.267], [1.643, 8.293, 5.679], [6.829, 1.938, 13.029], [4.34, 6.956, 10.044], [9.048, 9.944, 5.498], [7.467, 2.858, 7.414], [7.558, 4.226, 11.021], [5.031, 10.135, 14.365], [4.306, 1.398, 10.683], [4.41, 3.12, 7.411], [1.981, 0.748, 5.912], [7.511, 2.098, 14.473], [0.601, 1.682, 9.621], [5.656, 8.938, 8.652], [5.233, 8.582, 17.174], [7.337, 3.072, 5.806], [9.196, 7.953, 7.352], [1.437, 8.235, 7.276], [3.133, 7.414, 14.126], [5.609, 1.187, 17.94], [0.062, 8.615, 19.308], [2.08, 0.589, 22.472], [0.328, 6.988, 22.897], [5.278, 4.57, 13.204], [2.084, 9.836, 20.888], [8.712, 1.238, 18.136], [5.581, 9.843, 20.885], [9.079, 0.59, 22.47], [5.581, 7.316, 21.086], [9.037, 9.796, 18.684], [5.58, 0.593, 22.469], [7.222, 6.301, 15.457], [10.095, 6.276, 13.662], [5.58, 2.066, 21.079], [5.613, 10.374, 16.256], [7.332, 8.43, 21.368], [7.331, 4.548, 22.842], [5.58, 5.842, 22.473], [0.332, 3.176, 21.37], [3.832, 4.547, 22.845], [0.308, 3.356, 19.19], [5.737, 4.941, 15.259], [2.139, 4.503, 15.327], [0.308, 10.11, 14.67], [1.86, 6.02, 16.789], [2.092, 3.667, 13.271], [3.479, 8.519, 12.995], [0.33, 4.546, 22.842], [9.081, 7.311, 21.076], [2.214, 3.488, 17.186], [7.334, 6.99, 22.895], [7.552, 8.611, 18.977], [7.331, 3.18, 21.368], [2.08, 7.308, 21.082], [3.64, 6.067, 18.792], [3.829, 8.428, 21.372], [9.039, 5.0, 18.817], [7.331, 9.798, 22.843], [0.329, 9.795, 22.839], [7.302, 3.492, 19.236], [2.081, 2.059, 21.081], [3.994, 3.657, 15.451], [5.416, 6.1, 17.114], [3.828, 6.988, 22.9], [5.563, 4.907, 18.812], [9.082, 2.062, 21.081], [10.071, 9.166, 16.928], [3.922, 3.434, 19.107], [0.525, 7.531, 17.726], [3.83, 3.179, 21.37], [3.668, 7.307, 17.02], [2.137, 6.161, 13.809], [1.758, 10.154, 16.081], [2.08, 5.839, 22.474], [5.58, 4.594, 20.887], [3.83, 1.739, 22.896], [3.832, 9.797, 22.845], [7.085, 7.455, 17.204], [7.329, 1.74, 22.894], [9.078, 9.839, 20.885], [9.203, 6.543, 17.194], [4.062, 2.483, 17.214], [9.081, 4.588, 20.884], [0.33, 1.737, 22.9], [0.41, 5.923, 19.023], [2.065, 4.733, 18.773], [3.587, 0.639, 16.555], [9.08, 5.842, 22.468], [8.893, 1.263, 14.645], [0.331, 8.425, 21.368], [2.083, 4.588, 20.889], [2.528, 0.415, 14.111], [2.255, 8.635, 17.711], [9.064, 9.74, 15.171], [7.271, 6.033, 18.808], [5.511, 0.825, 9.767], [0.501, 1.711, 13.848], [3.674, 4.05, 12.412], [7.127, 2.255, 17.784], [2.615, 8.298, 15.38], [10.234, 2.341, 17.718], [7.497, 3.761, 14.712], [7.54, 9.409, 16.337], [4.275, 6.552, 14.984], [0.935, 5.301, 12.508], [0.358, 3.741, 15.061], [9.124, 5.142, 15.361], [6.672, 1.592, 15.774], [6.431, 3.453, 12.128], [0.83, 1.207, 16.882], [9.079, 3.762, 17.211]]}, "structure_after_r2SCAN": {"cell_angstrom": [10.5, 10.5, 28.0], "elements": "O O O O Si O O Si O Si O Si O O O O O Si Si O O Si Si Si O Si O O O Si O O O Si Si O O O Si O Si O O Si O Si O O Si O O O O O Si O O O O O O Si O Si Si O O O Si O O Si O O Hf O O O O O Hf O Hf Hf O O O Hf Hf O Hf Hf O O Hf Hf O O O O O O O O O Hf O O Hf Hf O O O O O O O Hf O O O Hf Hf Hf O Hf Hf O O O Hf O O O Hf O O O Hf O Hf O Hf O O O Ga O O Sm Ga Ga O Ga O O O Ga O Sm O Ga O O", "tags": "11101010110011101010101001111111010100000111000000000001100111001111000111221212221211212222211111112212122121221211212111211122221221122111212211111111111111111111", "positions_angstrom": [[4.654, 2.884, 11.309], [8.224, 8.424, 9.56], [9.972, 8.217, 11.653], [5.884, 2.443, 5.372], [3.667, 10.158, 13.299], [0.564, 1.267, 5.287], [9.999, 2.262, 11.96], [8.22, 1.629, 8.172], [8.586, 5.968, 9.302], [2.99, 6.022, 9.964], [4.979, 0.571, 7.137], [3.121, 4.092, 7.554], [9.268, 0.054, 10.811], [0.364, 9.152, 9.434], [8.472, 8.4, 13.921], [8.508, 2.124, 5.132], [1.705, 6.891, 9.524], [9.2, 8.319, 5.749], [1.606, 8.375, 8.843], [8.0, 7.351, 5.143], [3.108, 1.755, 9.653], [5.835, 0.018, 8.39], [9.522, 9.053, 10.334], [1.862, 1.843, 8.649], [3.276, 1.653, 5.503], [4.34, 8.045, 8.819], [8.536, 2.148, 9.644], [3.314, 4.843, 8.946], [8.056, 6.55, 11.944], [9.107, 7.461, 12.802], [10.138, 5.013, 11.153], [2.636, 5.328, 11.377], [7.012, 6.582, 7.42], [8.585, 5.421, 10.849], [3.934, 6.487, 6.042], [3.079, 9.042, 9.092], [9.583, 1.3, 7.369], [5.411, 6.386, 5.347], [4.66, 1.943, 6.322], [0.157, 7.94, 5.1], [6.974, 6.236, 5.819], [5.673, 3.722, 17.04], [3.922, 0.396, 11.861], [9.765, 1.584, 10.553], [1.915, 0.639, 7.557], [9.534, 1.0, 5.765], [1.792, 3.168, 7.686], [2.84, 7.321, 5.182], [8.152, 7.243, 8.38], [7.395, 0.229, 7.984], [2.162, 9.77, 5.296], [4.149, 7.168, 7.483], [7.429, 4.682, 5.5], [3.195, 5.057, 6.267], [1.643, 8.293, 5.679], [6.715, 1.935, 12.942], [4.319, 6.97, 10.042], [9.048, 9.944, 5.498], [7.467, 2.858, 7.414], [7.485, 4.254, 10.995], [4.919, 10.126, 14.328], [4.299, 1.4, 10.659], [4.41, 3.12, 7.411], [1.981, 0.748, 5.912], [7.354, 2.098, 14.403], [0.602, 1.71, 9.635], [5.651, 8.94, 8.648], [5.035, 8.604, 17.094], [7.337, 3.072, 5.806], [9.196, 7.953, 7.352], [1.437, 8.235, 7.276], [3.02, 7.444, 14.044], [5.443, 1.237, 17.873], [-0.172, 8.672, 19.211], [1.839, 0.644, 22.367], [0.087, 7.042, 22.791], [5.167, 4.594, 13.142], [1.843, 9.89, 20.782], [8.541, 1.28, 18.023], [5.34, 9.898, 20.779], [8.838, 0.645, 22.365], [5.34, 7.371, 20.98], [8.791, 9.83, 18.569], [5.339, 0.647, 22.363], [6.984, 6.346, 15.394], [10.064, 6.322, 13.536], [5.339, 2.121, 20.973], [5.445, 10.403, 16.226], [7.09, 8.484, 21.263], [7.09, 4.602, 22.736], [5.339, 5.897, 22.368], [0.091, 3.23, 21.265], [3.591, 4.601, 22.739], [0.092, 3.395, 19.068], [5.562, 4.949, 15.189], [1.986, 4.555, 15.244], [0.178, 10.052, 14.581], [1.645, 6.068, 16.693], [1.98, 3.695, 13.202], [3.378, 8.538, 12.914], [0.089, 4.6, 22.736], [8.84, 7.366, 20.97], [2.036, 3.533, 17.09], [7.092, 7.044, 22.79], [7.317, 8.647, 18.911], [7.09, 3.234, 21.262], [1.839, 7.363, 20.976], [3.408, 6.109, 18.709], [3.588, 8.482, 21.266], [8.828, 5.045, 18.724], [7.09, 9.852, 22.738], [0.088, 9.85, 22.733], [7.085, 3.531, 19.139], [1.84, 2.113, 20.975], [3.822, 3.678, 15.361], [5.196, 6.12, 17.055], [3.587, 7.043, 22.795], [5.342, 4.935, 18.726], [8.841, 2.116, 20.975], [9.893, 9.218, 16.84], [3.705, 3.469, 19.014], [0.314, 7.58, 17.658], [3.589, 3.233, 21.264], [3.473, 7.334, 16.939], [2.039, 6.191, 13.726], [1.606, 10.157, 16.002], [1.839, 5.893, 22.368], [5.339, 4.649, 20.781], [3.589, 1.793, 22.791], [3.591, 9.851, 22.74], [6.861, 7.471, 17.149], [7.088, 1.794, 22.788], [8.837, 9.894, 20.78], [8.975, 6.616, 17.143], [3.876, 2.509, 17.128], [8.84, 4.643, 20.778], [0.089, 1.791, 22.794], [0.193, 5.964, 18.935], [1.847, 4.772, 18.676], [3.423, 0.661, 16.488], [8.839, 5.896, 22.362], [8.716, 1.234, 14.606], [0.09, 8.479, 21.262], [1.842, 4.642, 20.783], [2.423, 0.401, 14.036], [2.05, 8.677, 17.611], [8.923, 9.741, 15.114], [7.05, 6.062, 18.734], [5.517, 0.826, 9.768], [0.399, 1.728, 13.826], [3.58, 4.037, 12.362], [6.961, 2.308, 17.682], [2.469, 8.322, 15.288], [10.058, 2.383, 17.568], [7.338, 3.767, 14.618], [7.382, 9.443, 16.32], [4.135, 6.587, 14.923], [0.879, 5.31, 12.42], [0.222, 3.792, 15.002], [8.965, 5.249, 15.236], [6.475, 1.623, 15.686], [6.35, 3.488, 12.095], [0.651, 1.282, 16.673], [8.863, 3.795, 17.118]]}, "notes_on_the_results": {"known_limit": "Where our DFT code holds a lanthanide's 4f shell in the core, it uses pslibrary's PAW files with an added f projector. That projector was set by agreement with VASP, so a repeat in VASP isn't wholly independent. "}, "run_times": ["melt and quench of 2 cells with the learned potential PET-MAD, 64 runs (164 atoms): 2,119 to 5,181 s each on 4 vCPUs (AMD EPYC, Intel Xeon).", "r²SCAN relaxation in our DFT code, 128 runs (164 atoms): 123 to 855 s each on 16 vCPUs (AMD EPYC, Intel Xeon).", "HSE06 single point in our DFT code, 4 runs (164 atoms): 440 to 937 s each on 16 vCPUs (AMD EPYC, Intel Xeon)."]}